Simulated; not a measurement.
{"formula": "MgGe2O5", "space_group": "C2/c", "property": "surface energy and band edges", "of": {"face": "(1 1 0)", "termination": "O, with MgGeO at 0.20 Å beneath it as cut"}, "method": {"name": "r²SCAN on a slab, with HSE06 for the band edges that are marked so", "program": "dft", "known_error": "In our tests on ten faces, ionisation energies were on average 0.4 eV off in HSE06 and 0.8 in r²SCAN, and up to 1.1 and 1.7 too low (MgO), and seven faces' affinities 0.3 and 0.4 eV off on average, and up to 0.9 and 1.2; the surface energy is untested."}, "notes": ["The band edges are the crystal's own, and leave out the face's states in the gap.", "The cut breaks 11.3 Mg–O (2.16 to 2.36 Å) and 5.7 Ge–O (1.74 Å) bonds per nm², for the two new faces together.", "The slab is bare and stoichiometric. A learned potential (PET-OMat) chose its cut and starting positions, from which r²SCAN relaxed it, with its middle held. A reconstruction may have been missed.", "The remaining notes are on the crystal's structure and ground state.", "The gap in r²SCAN is typically 20 to 30% too narrow, by our tests."], "caution": "Some of these results are doubtful; see the notes after them.", "structure": {"cell": {"a": 6.306, "b": 8.529, "c": 6.874, "beta": 113.87}, "sites": [["Mg", "4e", 0, 0.3217, 0.25], ["Ge", "4a", 0, 0, 0], ["Ge", "4e", 0, 0.6817, 0.25], ["O", "4e", 0, 0.0837, 0.25], ["O", "8f", 0.1262, 0.2007, 0.6181], ["O", "8f", 0.1867, 0.4492, 0.9331]], "relaxed_in": "r²SCAN", "starting_structure": "a guess, made by putting other elements into another crystal's structure, and relaxing or resizing it with learned potentials", "slab": {"atoms": 80, "thickness_A": 23.9, "surface_cell": {"a": 5.3, "b": 6.87, "gamma": 103.9}}}, "values": {"surface_energy_J_per_m2": 1.27, "ionisation_energy_eV": 7.56, "electron_affinity_eV": 4.28, "ionisation_energy_hse06_eV": 8.46, "electron_affinity_hse06_eV": 4.04, "gap_at_face_eV": 2.61, "filled_surface_states_above_valence_top_eV": 0.37, "empty_surface_states_below_conduction_bottom_eV": 0.31, "tensile_surface_stress_averaged_over_directions_N_per_m": 0.6, "outer_atoms_move_out_from_slab_middle_A": {"O": 0.43}}, "ground_state": {"method": "r²SCAN", "program": "dft", "energy_above_hull_meV_per_atom": 90, "magnetic_order": "none"}, "notes_on_the_results": {"notes": ["Relaxing moves O atoms by up to 1.6 Å, so the values are of a face that has rearranged, and may no longer end as it was cut.", "The surface energy isn't converged with thickness: a thinner slab gives 1.56 J/m².", "The gap at the face isn't converged with thickness: a thinner slab's is at most 2.24 eV.", "The surface stress isn't converged with thickness: a thinner slab gives -0.1 N/m.", "The remaining notes are on the crystal's structure and ground state.", "Another structure of this formula, one built by analogy in space group P-1, lies 56 meV per atom below the crystal."]}, "run_times": {"this_property": ["The learned potential PET-OMat, first guess at the structure, which DFT may not use (16 atoms): 13 s on 4 vCPUs (AMD EPYC).", "The learned potential PET-OMat, screening and relaxations of candidate slabs, 4 runs: from 2.1 min (at most 128 atoms, 1 face) to 14 min (at most 128 atoms, 13 faces) on 16 vCPUs (AMD EPYC), summing to 25 min.", "r²SCAN relaxation in a fixed cell, 5 runs (cell with vacuum): from 24 s (48 atoms, 9 k-points, 9 steps) to 61 s (80 atoms, 12 k-points, 9 steps) on 16 vCPUs, summing to 3.5 min.", "r²SCAN single point, 6 runs (cell with vacuum): from 12 s to 32 s (both of those: 48 atoms, 12 k-points) on 16 vCPUs, summing to 2.3 min.", "r²SCAN single point, 4 runs: from 13 s (16 atoms, 81 k-points) to 31 s (64 atoms, 4 k-points, cell with vacuum) on 4 vCPUs (Intel Xeon), summing to 73 s.", "r²SCAN single point with band energies, 2 runs (cell with vacuum): 80 s (80 atoms, 12 k-points, bands at 29 k-points) and 85 s (96 atoms, 9 k-points, bands at 16 k-points) on 16 vCPUs (Intel Xeon).", "r²SCAN single point with band energies, 2 runs (16 atoms, bands at 1 k-point): 8 s (30 k-points) and 10 s (45 k-points) on 4 vCPUs (Intel Xeon).", "HSE06 single point with band energies (16 atoms, 30 k-points, bands at 1 k-point): 11 s on 16 vCPUs (Intel Xeon).", "HSE06 single point, 2 runs (cell with vacuum): 67 s (64 atoms, 4 k-points) and 81 s (48 atoms, 6 k-points) on 16 vCPUs (Intel Xeon).", "Together these used 9.7 vCPU-hours.", "These runs were for 3 cuts of its faces together."]}}